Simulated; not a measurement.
{"formula": "Cs2NbCl5F", "space_group": "I4mm", "property": "magnetic ground state among collinear orders", "method": {"name": "r²SCAN+rVV10", "program": "dft", "known_error": "On insulators without a U in our tests, it told rightly whether a magnet has a net moment or is an antiferromagnet in 124 of 135, missed measured ordered moments by 0.4 μB on average, and gave an order to 9 of 22 that really have none. Its competing phases and elements may have used any of our builds. Put on one zero, their energies agreed within 0.13 meV per atom in nine of ten, but about one magnetic run in fifty ended in another state."}, "notes": ["The moments are spins alone, and a site's is that within a sphere whose radius is about 0.4 of its atom's shortest bond. That holds only a third to three quarters of a 4d or 5d ion's spin.", "Without a U, the gap in r²SCAN+rVV10 of a compound with moments on an open d shell can be several times too narrow."], "caution": "Some of these results are doubtful; see the notes after them.", "structure": {"cell": {"a": 7.325, "c": 9.816}, "sites": [["Cs", "4b", 0, 0.5, 0], ["Nb", "2a", 0, 0, 0.2503], ["Cl", "2a", 0, 0, 0.0054], ["Cl", "8c", 0.2367, 0.2367, 0.2503], ["F", "2a", 0, 0, 0.4435]], "relaxed_in": "r²SCAN+rVV10", "starting_structure": "a calculated one from the Alexandria database"}, "values": {"magnetic_order": "antiferromagnetic", "kind_of_order_is_decided_in_this_method": true, "net_moment_μB_per_formula_unit": 0.0, "site_moments_μB": {"Nb": [0.41, -0.41]}, "list_of_orders": [{"order": "the ground state's order (spins opposed in half of the Nb–Nb pairs at 7.14 Å and all at 7.33 Å)", "energy_meV_per_magnetic_atom": -3.2}, {"order": "spins opposed in half of the Nb–Nb pairs at 7.14 Å and half at 7.33 Å", "energy_meV_per_magnetic_atom": -1.6}, {"order": "spins opposed in all of the Nb–Nb pairs at 7.14 Å and none at 7.33 Å", "energy_meV_per_magnetic_atom": 0.0}, {"order": "parallel spins", "energy_meV_per_magnetic_atom": 0}]}, "ground_state": {"method": "r²SCAN+rVV10", "program": "dft", "energy_above_hull_meV_per_atom": 2}, "notes_on_the_results": {"notes": ["By their coarse meshes of k-points, the list's energies can be several meV off.", "Spins are opposed in half of the Nb–Nb pairs at 7.14 Å and in all at 7.33 Å. The spins form alternating (110) layers, 5.2 Å apart. With its spins parallel, the net moment is 1.00 μB per formula unit, which counts the spin outside the spheres too.", "This is the lowest state found from five collinear starts. The list's distances and energies, per Nb, are from rougher runs with fewer k-points, on the structure relaxed from parallel spins. With the full k-points, and relaxed only where that promised a gain, this state lies 3.2 meV per Nb below parallel spins. Relaxing this order promised next to no gain, so its structure is the one to which the parallel start relaxed. The list leaves out the state without moments, which lies at +419."]}}